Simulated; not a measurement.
{"step": "SiI* + H* → HI* + Si*", "face": "CoSi₂(110)", "about": "Part of a network of reactions for the thermal atomic layer deposition of CoSi2 on itself. The slab was cut from the crystal at rev-vdW-DF2's lattice (a = 5.349 Å), and is 7.6 Å thick, with its lowest 60% of atoms held and Co and Si outermost. In rev-vdW-DF2 its surface energy is 16% above that of the lowest face that was tried, (111), at chemical potentials midway between those of the film's equilibria with its two neighbouring solids. In rev-vdW-DF2's tests of this slab with Cl, CO and an adatom, a finer k-mesh than the energies' moved an energy of adsorption by up to 0.03 eV (1.8%), a wider cell (where the site was the same) by 0.02 eV (1.3%), and more held layers by 0.03 eV (1.8%), where the percentages are of those energies' mean size.", "method": "Plane-wave PAW DFT in our DFT code. rev-vdW-DF2 made the structures and vibrations, from starts that learned potentials proposed, and r²SCAN+rVV10, optB88-vdW and RPBE are single points on those structures. optB88-vdW is close kin to rev-vdW-DF2, so their agreement shows little, and RPBE has no dispersion, so it binds large fragments too weakly. A star marks what is adsorbed. Each fragment is alone in its cell on a clean face, where a film that grows is crowded and rough. Energies are electronic, with no zero-point energy unless they say so. The slab is Co30Si60, with its lowest 54 atoms held, in a cell of 1.21 nm² by 25 Å, with a dipole correction. Its k-mesh is 2×2 shifted for structures and 3×3 shifted for energies, which are extrapolated from a Gaussian smearing of 0.2 eV. Each energy had a search for lower electronic states. rev-vdW-DF2's also tested for a magnet, and the other methods have spin only where it found one. Wavenumbers are with the slab held still, so by the reduced mass the stretch of a bond to one of its atoms is too low, by up to about half where that atom is much the lighter. Reactants and products are each at their lowest found, and apart, from runs that aren't among those timed here. Atoms count as bonded within 1.22 times the sum of their covalent radii plus 0.1 Å, and hollows of different stacking aren't told apart.", "search": "The learned potential PET-MAD began 18 scans and 40 guesses with the bonds half made, and refined the lowest, which it also tried at 24 other places. Another learned potential climbed from 32 copies of the lowest tops. DFT tried 2 of the lowest paths, and a lower one may exist. Moves between sites and conformers are taken to be faster than the step. One calculator jumped between all these structures, which is the likely cause of any warning on its trajectory's energy.", "known_errors": ["Against 15 barriers of small molecules on Ru, Rh, Ir and NiAl, derived from measurements (three are those of functionals that match molecular beams, one of them RPBE), the mean absolute error was 0.41 eV (46% of the mean size) in rev-vdW-DF2, 0.50 (55%) in r²SCAN+rVV10, 0.35 (39%) in optB88-vdW and 0.16 (18%) in RPBE. On average rev-vdW-DF2 put the 7 from the gas 0.56 eV (77%) too low, the 5 splittings on the surface 0.29 eV (31%) too low and the 3 recombinations 0.28 eV (22%) too high. In rev-vdW-DF2, 29 differences between them of over 0.2 eV (0.87 on average) were 58% off, and 86% had the right sign. So rev-vdW-DF2 missed our pass mark (0.2 eV and 25%, with differences under 50% off and 85% right in sign). RPBE met it. Trends between faces are barely tested. No measured case had a halogen, a precursor or a large ligand, or was on Mo or a silicide.", "A random 162 steps were searched again on PET-MAD alone, about three times as hard and from another seed. In rev-vdW-DF2 its top was over 0.1 eV lower (about 14% of a typical barrier) in 24, and that much higher in 11. Only 10 of the lower ones were converged saddles that lead to the products, and those were at most 0.5 eV lower.", "As a test of the program alone, VASP made r²SCAN+rVV10 single points on the same structures for 1099 steps of smaller fragments without spin. Its barriers differed from our DFT code's by a mean 0.004 eV (0.6% of their mean size), and by at most 0.03."], "outcome": "On the lowest proposed path DFT couldn't converge this step's saddle, so the barrier is only an estimate, which may be too high or too low. The top is no stationary point: DFT relaxed it with its reacting coordinates held where PET-MAD's path was highest, and with springs on any other bond within the adsorbate that was about to part. ", "reaction_energy_eV": {"rev-vdW-DF2": 1.31, "r²SCAN+rVV10": 1.6, "optB88-vdW": 1.17, "RPBE": 1.38, "range": "0.43 eV, 32% of their mean size (0.43 eV without RPBE)", "signs": "agree"}, "in_rev-vdW-DF2": {"apart": {"SiI*": "Si to 2 Co and 4 Si", "H*": "H to 1 Co and 1 Si", "HI*": "I to 1 Co", "Si*": "Si to 2 Co and 2 Si"}, "at_the_top": {"bonds_to_the_slab_Å": {"Si1–Co(s)": [2.39, 2.44], "Si1–Si(s)": [2.57, 2.58, 2.58, 2.6]}, "own_bonds_Å": {"I2–H3": 1.7}, "bader_charge_e": 0.13, "bader_charges_e": {"Si1": 0.22, "I2": -0.03, "H3": -0.06}, "work_function_eV": {"clean": 5.09, "with_it": 5.02}, "d_band_centre_of_the_bonded_atoms_when_clean_eV": -1.17, "largest_move_of_a_slab_atom_Å": 0.39, "wavenumbers_cm-1": "5i 15 24 150 166 213 250 312 1479"}}, "run_times": ["a search for a fragment's poses with the learned potential PET-MAD (92 atoms): 287 s on 16 vCPUs (Intel Xeon).", "a search for a step's saddles with the learned potential PET-MAD (93 atoms): 2,331 s on 16 vCPUs (AMD EPYC).", "rev-vdW-DF2 search for a saddle and its ends in our DFT code, with the learned potential PET-MAD choosing the steps, 2 runs (93 atoms): 891 to 3,467 s each on 16 vCPUs (AMD EPYC, Intel Xeon).", "rev-vdW-DF2 relaxation of a slab in our DFT code (90 atoms): 25 s on 16 vCPUs (AMD EPYC).", "rev-vdW-DF2 single point on a slab in our DFT code, with a search for lower electronic states, 3 runs (90 to 93 atoms): 59 to 470 s each on 16 vCPUs (AMD EPYC, Intel Xeon).", "r²SCAN+rVV10 single point on a slab in our DFT code, with a search for lower electronic states, 2 runs (90 to 93 atoms): 132 to 179 s each on 16 vCPUs (AMD EPYC).", "optB88-vdW single point on a slab in our DFT code, with a search for lower electronic states, 2 runs (90 to 93 atoms): 53 to 154 s each on 16 vCPUs (AMD EPYC, Intel Xeon).", "RPBE single point on a slab in our DFT code, with a search for lower electronic states, 2 runs (90 to 93 atoms): 38 to 52 s each on 16 vCPUs (AMD EPYC).", "searches for saddles and their ends with a learned potential, and not DFT (93 atoms): 26 s on one shared H100.", "rev-vdW-DF2 force constants of an adsorbate by finite differences in our DFT code (93 atoms): 291 s on 16 vCPUs (Intel Xeon)."]}